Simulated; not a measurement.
{"film": "amorphous In–Ga–Zn oxide (In:Ga:Zn = 5:1:6)", "defect": "one H in an oxygen vacancy", "method": "Plane-wave PAW DFT in VASP 6.6.1, with the potentials In_d, Ga_d_GW, Zn, O and H, at 450 eV, in a periodic amorphous cell of about 72 metal atoms, made self-consistent at the one k-point (¼, ¼, ¼). Each run begins with a rough one in PBEsol, which in a charged cell gives a BRMIX warning, as it starts from neutral atoms. Every run is a single point at a structure that r²SCAN relaxed in our DFT code, in a cell that a learned potential had quenched. A defect's structure is a minimum from a search about one site. It needn't be the lowest there, nor its charge the stable one. The cell has one defect for about 100 O, and a uniform background cancels any charge. Its O are matched to the perfect film's by the least movement, which also names any vacant site, and a distance from the defect is from the nearest of that site and its H. r²SCAN and LAK are meta-GGAs, and HSE06 is a screened hybrid. A quadrupole coupling, as NMR sees it, is C_Q = eQV_zz/h, where V_zz is the largest principal value in size of the electric field gradient at the nucleus, with the atoms at rest and no spin. η is that tensor's asymmetry, from 0 to 1, and near 1 the sign of C_Q means little. Q is 2.85783 for ²H, −25.58 for ¹⁷O, 772 for ¹¹⁵In, 107 for ⁷¹Ga and 122 for ⁶⁷Zn, in mb (Pyykkö, Mol. Phys. 116, 1328, 2018), the last good to 8%. The cores are frozen, so their polarisation is left out. The atoms described are any H, any hydroxyl's O, the nearest metal to any H on metal and, where electrons are trapped, the nearby metal or pair of metals whose spheres gain most s electrons in r²SCAN. Beside an H, those must also match the metals that hold the electrons in our DFT code. If that leaves no O or no metal, the most changed one is added, which is that within 4 Å whose 1s level the defect moves most, up or down. In, Ga and Zn count as bonded to O within 2.65, 2.35 and 2.5 Å, and to H within 2.45, 2.2 and 2.25, and H to O within 1.3.", "film's_making": "The film is modelled by 7 cubic, periodic and stoichiometric cells of 162 atoms, with no surface and no hydrogen of their own. A learned potential cooled each from a melt, at 10 K/ps from 1,900 to 700 K, at no pressure. 1 more of this film's cells was dropped for beginning to crystallise. r²SCAN relaxed the cells to zero pressure, though a cube keeps a shear stress of about 1 GPa, and aged them: it put a vacancy (neutral, and +2) or a proton at each O, or a hydride beside each metal atom, relaxed, undid that and relaxed again, and kept any form that was over 0.04 eV lower with no O–O or metal–metal bond. A wider search can still find lower ones. A sputtered or ALD film isn't made so, and its structure may differ.", "known_errors": "Against PySCF's r²SCAN with all electrons in 11 small molecules, the gradients at In, Ga and Zn were on average 10 to 12% too small with the usual potentials, and 2 to 4% with semicore ones, which free the next s and p shells. With either they were about 4% too small at O, and 3% too large at H. In four cells of amorphous InGaZnO₄, semicore potentials raised In's by 10%, Ga's by 9% and Zn's by 4%. No value here is corrected for that. In five defects' cells with the usual potentials, a cutoff of 600 eV or four k-points moved an element's in r²SCAN by under 1% on average. No larger cell was tried, and no second code has repeated a film.", "lab_check": "Against seven measured couplings of Zn, Ga and O in crystalline oxides and hydroxides, r²SCAN's median miss was 20%, which misses our bar of 15%, LAK's 20% and HSE06's 18%. r²SCAN's were 20 to 26% too small at three Ga, 43% at the one Zn, and up to 17% too large at three O. With semicore potentials, which we tried afterwards, its median miss was 18%. We found none at In or H, or in a film.", "series": "Quadrupole couplings: single H atoms in oxygen vacancies in amorphous In–Ga–Zn oxide (In:Ga:Zn = 5:1:6)", "cell": {"name": "cell 5, site 148", "atoms_with_no_defect": "In30 Ga6 Zn36 O90", "side_Å": 12.78, "film's_density_g/cm³": 6.14}, "charge": "−1", "hydrogen_is": "H on metal", "metals_about_the_vacant_site_in_the_perfect_film": "In2Zn2", "atoms_within_4_Å_of_the_defect_or_described_below,_by_their_numbers_in_this_cell,_xyz_in_Å": "the vacant site: -2.34 -0.80 1.04; H 161: 0.00 0.00 0.00; In 19: -3.73 -1.27 0.16; In 26: -0.57 -1.63 0.49; Zn 68: -1.92 1.00 1.12; O 147: -0.48 -0.98 2.56; Ga 30: -1.07 0.36 -2.15; O 133: 1.96 0.75 1.31; O 151: -0.80 -1.47 -1.88; O 140: -1.92 1.46 -0.89; O 114: -0.36 1.89 1.83; Zn 38: -2.04 -1.41 3.64; Zn 56: 2.55 -1.08 0.36; Ga 31: 0.72 0.44 2.69; O 145: 2.15 -0.90 -1.63; O 132: -1.39 -3.56 0.61; O 148: -3.91 -0.97 3.56; O 130: 1.37 -2.60 0.56; O 95: 0.33 1.54 -2.66; O 91: -3.56 2.05 1.46; Zn 42: 1.26 2.79 0.94; O 128: -5.56 -0.44 1.04; Ga 33: 0.92 -2.12 -2.29; In 3: 2.49 1.16 -2.04; O 111: -4.71 -3.14 0.11; O 107: -4.19 -1.28 -1.91; Zn 67: -0.86 3.03 -1.58; O 122: -1.37 -3.27 3.65; Zn 40: -5.30 1.26 2.08; O 152: -2.26 1.48 4.09; Ga 34: -1.54 -4.41 2.22; O 124: 0.48 3.91 -0.54", "about_this_form": ["In r²SCAN this form's highest filled level lies over the conduction edge or within 0.3 eV of it, so in a larger cell the band may take its electrons.", "Its H is bonded as at charge +1, and metals nearby trap the two further electrons. Except in Ga-rich films with no In, such forms nearly always lie over their site's form at +1 in HSE06, even with the Fermi level at the conduction edge."], "nuclei": [{"nucleus": "²H of atom 161", "is": "an H on metal", "neighbours_(and_how_many_O_each_metal_has)": "In at 1.79 Å (4 O); nearest O at 2.47 and 2.52 Å", "C_Q_MHz": {"r²SCAN": 0.043, "LAK": 0.045, "HSE06": 0.044}, "η": {"r²SCAN": 0.15, "LAK": 0.15, "HSE06": 0.13}}, {"nucleus": "¹⁷O of atom 107", "is": "the most changed O within 4 Å", "neighbours_(and_how_many_O_each_metal_has)": "In at 2.09 Å (6 O), In at 2.12 Å (3 O), In at 2.17 Å (6 O)", "from_the_defect_Å": 3.52, "in_the_perfect_film": "In at 2.03 Å (4 O), In at 2.09 Å (5 O), In at 2.22 Å (6 O)", "moved_from_there_Å": 0.14, "in_the_perfect_film_in_r²SCAN": {"C_Q_MHz": 4.61, "η": 0.58}, "C_Q_MHz": {"r²SCAN": 4.42, "LAK": 4.07, "HSE06": 4.67}, "η": {"r²SCAN": 0.26, "LAK": 0.27, "HSE06": 0.24}}, {"nucleus": "¹¹⁵In of atom 26", "is": "the nearest metal to an H on metal", "neighbours": "O at 2.10, 2.17, 2.17 and 2.39 Å; H at 1.79 Å; nearest metal Zn at 3.02 Å", "from_the_defect_Å": 1.79, "in_the_perfect_film": "O at 2.07, 2.11, 2.12, 2.12 and 2.14 Å; nearest metal Zn at 3.13 Å", "moved_from_there_Å": 0.2, "in_the_perfect_film_in_r²SCAN": {"C_Q_MHz": 160, "η": 0.86}, "C_Q_MHz": {"r²SCAN": -332, "LAK": -331, "HSE06": -346}, "η": {"r²SCAN": 0.16, "LAK": 0.19, "HSE06": 0.18}}, {"nucleus": "¹¹⁵In of atom 19", "is": "a metal with a share of the trapped electrons", "neighbours": "O at 2.11, 2.12 and 2.20 Å; nearest metal Zn at 3.06 Å", "from_the_defect_Å": 1.71, "in_the_perfect_film": "O at 2.03, 2.03, 2.05 and 2.10 Å; nearest metal Zn at 3.31 Å", "moved_from_there_Å": 0.35, "s_electrons_gained_in_r²SCAN": 0.15, "in_the_perfect_film_in_r²SCAN": {"C_Q_MHz": -180, "η": 0.72}, "C_Q_MHz": {"r²SCAN": -338, "LAK": -349, "HSE06": -361}, "η": {"r²SCAN": 0.36, "LAK": 0.35, "HSE06": 0.36}}], "other_atoms_within_4_Å": {"columns": "the atom (and its neighbours), its distance from the defect in Å, C_Q in MHz in the perfect film in r²SCAN, the same here in r²SCAN, LAK and HSE06, and η here in r²SCAN", "rows": ["Zn 68 (3 O, was 4 O) 1.85 24.8 -19.7 -19.8 -20.1 0.89", "O 147 (InGaZn2) 2.41 2.50 2.18 2.05 2.31 0.87", "Ga 30 (4 O) 2.42 -10.3 -12.8 -12.9 -13.4 0.39", "O 133 (InGaZn2) 2.47 1.79 1.47 1.46 1.47 0.75", "O 151 (In2Ga2, was InGa2) 2.52 4.35 -3.12 -2.97 -3.24 0.89", "O 140 (InGaZn2) 2.57 -3.89 -3.78 -3.63 -3.99 0.58", "O 114 (GaZn3) 2.65 -2.51 -2.73 -2.56 -2.80 0.47", "Zn 38 (4 O, was 5 O) 2.68 -23.0 -18.7 -18.9 -19.4 0.37", "Zn 56 (4 O) 2.79 -24.7 -25.3 -25.7 -26.5 0.56", "Ga 31 (5 O) 2.82 12.4 10.7 11.0 11.1 0.41", "O 145 (InGaZn) 2.85 4.67 5.14 -4.86 5.31 0.98", "O 132 (In2Ga) 2.95 4.54 5.12 4.79 5.34 0.34", "O 148 (InGaZn) 2.98 4.61 4.41 4.22 4.53 0.24", "O 130 (In2Zn) 2.99 4.22 4.18 3.90 4.44 0.68", "O 95 (InGaZn2) 3.09 1.88 -1.77 1.63 -1.92 0.94", "O 91 (In2Zn2) 3.13 2.50 1.96 1.83 2.10 0.67", "Zn 42 (5 O) 3.20 13.3 14.6 15.1 14.6 0.24", "O 128 (In3Zn) 3.25 1.80 -1.58 -1.50 -1.68 0.29", "Ga 33 (4 O) 3.25 25.2 20.6 20.7 21.3 0.91", "In 3 (5 O) 3.42 184 184 182 202 0.70", "O 111 (InZn2) 3.46 4.17 2.90 2.63 3.09 0.82", "Zn 67 (4 O) 3.53 26.0 26.2 26.7 -26.9 0.95", "O 122 (InGaZn2) 3.72 -3.07 -3.12 -2.95 -3.30 0.21", "Zn 40 (4 O) 3.75 16.0 17.0 17.4 17.3 0.67", "O 152 (InGaZn) 3.81 3.37 4.22 3.97 4.41 0.52", "Ga 34 (4 O) 3.88 6.0 7.4 7.4 7.7 0.63", "O 124 (Zn4) 3.97 2.41 2.39 2.29 2.47 0.27"]}, "run_times": ["r²SCAN ground state, with core levels and field gradients, in VASP, 2 runs (162 atoms): 504 to 605 s each on 16 vCPUs (AMD EPYC, Intel Xeon).", "LAK ground state, with core levels and field gradients, in VASP (162 atoms): 1,294 s on 16 vCPUs (Intel Xeon).", "HSE06 ground state, with core levels and field gradients, in VASP (162 atoms): 3,823 s on 16 vCPUs (Intel Xeon)."]}